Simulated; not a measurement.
{"series": "Films of TaRh3 (space group Pm-3m) with diffuse faces", "what_changes": "the face and the current's direction", "about": "These values are gathered from the members' own records, and the series may have further members that aren't given here. A pair of members is compared in the methods that have both. The methods disagree on it if two put it in opposite orders, each by more than any stated margin, and it's otherwise too close to tell if one is within that margin. Signs are counted likewise. A percentage is null where the mean size is within the margin. Agreement between methods doesn't show that they're right.", "quantities": [{"quantity": "the resistivity at 10 nm and 295 K, in µΩ cm", "methods_and_checks": ["Plane-wave PAW DFT, on perfect crystals, each at its functional's own 0 K lattice. Each film or square line is a flawless single crystal at 295 K, with the bulk's bands, and with walls that are assumed to scatter every electron diffusely. Grain boundaries, liners, surface states and confinement are left out, so the narrowest widths only show that model's limit. It's solved in the relaxation-time approximation, in which each state takes the transport time of the nearest patch of the Fermi surface in the bulk's full Boltzmann solution for scattering by phonons. A mean is over 192 evenly spread orientations, as for long grains in series. This model passed its lab check on elemental metals' films. With diffuse faces the main method differed from 16 measured rises in resistivity of thin single-crystal films, of 6 elemental metals and nearly all from one laboratory, by 39% on average (12 too low), where our limit for passing is 50%, and gave about half of the one magnet's. It differed from 12 less certain values by a factor of 1.5 on average. An earlier study of this model missed a stricter limit on more films. Lines are unchecked. No compound has a firm check. The indices count a conventional cell whose a, b and c are 3.86, 3.86 and 3.86 Å."], "members": [{"member": "(001), with the current along [100]", "r²SCAN": 13.3, "PBEsol": 12.7, "RPBE": 14.3, "r²SCAN with spin–orbit coupling": 13.7}, {"member": "(001), with the current at right angles to [100]", "r²SCAN": 13.3, "PBEsol": 12.7, "RPBE": 14.3, "r²SCAN with spin–orbit coupling": 13.7}, {"member": "(110), with the current along [001]", "r²SCAN": 12.7, "PBEsol": 12.3, "RPBE": 13.9, "r²SCAN with spin–orbit coupling": 13.0}, {"member": "(110), with the current at right angles to [001]", "r²SCAN": 13.2, "PBEsol": 12.6, "RPBE": 14.4, "r²SCAN with spin–orbit coupling": 13.5}, {"member": "(111), with the current along [10-1]", "r²SCAN": 13.6, "PBEsol": 13.0, "RPBE": 14.8, "r²SCAN with spin–orbit coupling": 14.0}, {"member": "(111), with the current at right angles to [10-1]", "r²SCAN": 13.6, "PBEsol": 13.0, "RPBE": 14.8, "r²SCAN with spin–orbit coupling": 14.0}], "agreement": {"margin": 0.1, "all methods": {"on_each_member's_sign": {"agree": 6, "disagree": 0}, "on_each_pair's_order": {"agree": 11, "disagree": 0, "too_close_to_tell": 4}}, "PBEsol against r²SCAN": {"on_each_member's_sign": {"agree": 6, "disagree": 0}, "on_each_pair's_order": {"agree": 11, "disagree": 0, "too_close_to_tell": 4}, "mean_difference": -0.567, "mean_absolute_difference_as_percent_of_the_mean_size": 4.3, "mean_absolute_difference_in_changes_between_members_as_percent_of_their_mean_size": 17.5}, "RPBE against r²SCAN": {"on_each_member's_sign": {"agree": 6, "disagree": 0}, "on_each_pair's_order": {"agree": 11, "disagree": 0, "too_close_to_tell": 4}, "mean_difference": 1.13, "mean_absolute_difference_as_percent_of_the_mean_size": 8.5, "mean_absolute_difference_in_changes_between_members_as_percent_of_their_mean_size": 28.1}, "r²SCAN with spin–orbit coupling against r²SCAN": {"on_each_member's_sign": {"agree": 6, "disagree": 0}, "on_each_pair's_order": {"agree": 11, "disagree": 0, "too_close_to_tell": 4}, "mean_difference": 0.367, "mean_absolute_difference_as_percent_of_the_mean_size": 2.8, "mean_absolute_difference_in_changes_between_members_as_percent_of_their_mean_size": 14.0}}}]}